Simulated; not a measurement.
{"formula": "CuP4Se3I", "space_group": "Cmce", "property": "refractive index and optical absorption", "method": {"name": "r²SCAN+rVV10 by independent particles, moved to HSE06's gap, without excitons, local fields, phonons or spin–orbit coupling", "program": "dft", "known_error": "In our tests on 54 crystals with direct gaps over 1.2 eV, it missed the refractive index measured below the gap by 3% on average, while Abbe numbers were about a quarter too high, and absorption near the edge was often only half the measured."}, "notes": ["Local fields would lower the index and the absorption most for light polarised perpendicular to its chains. If p, d or f levels of I form a band edge, spin–orbit coupling mixes them, which can brighten a weak or forbidden transition, though not one that parity forbids.", "The onsets share the error of HSE06's gap. In our tests on 80 compounds of Cu or Ag, HSE06 missed the measured gap by 0.35 eV on average, and was usually too narrow.", "The remaining notes are on the crystal's structure and ground state.", "r²SCAN binds monovalent Cu in halides too weakly against divalent Cu and the metal, by 0.3 to 0.5 eV for each Cu atom in our tests against measurement. So it makes the real CuCl, CuBr and CuI unstable, and halides with less Cu too stable.", "r²SCAN+rVV10 puts Cu's and Ag's filled d levels too high, so such a compound's gap is typically 0.6 to 1.1 eV too narrow, and can close."], "caution": "Some of these results are doubtful; see the notes after them.", "values": {"refractive_index_at_long_wavelengths": 2.66, "electronic_permittivity": 7.06, "refractive_index_at_589_nm": 2.97, "refractive_index_at_589_nm_by_polarisation": {"along a": 2.83, "along b": 3.25, "along c": 2.82}, "birefringence_at_long_wavelengths": 0.261, "birefringence_at_589_nm": 0.429, "abbe_number": null, "onset_of_direct_absorption_at_1_per_μm_eV": 2.28, "onset_above_band_gap_eV": 0.45, "onset_of_direct_absorption_at_10_per_μm_eV": 3.1, "direct_absorption_at_589_nm_per_μm": 0.32, "efficiency_of_an_ideal_solar_cell_0.5_μm_thick_by_direct_absorption_percent": 16.2}, "structure": {"cell": {"a": 7.731, "b": 22.562, "c": 10.627}, "sites": [["Cu", "8d", 0.1978, 0, 0], ["P", "8f", 0, 0.1161, 0.2862], ["P", "8f", 0, 0.2201, 0.5304], ["P", "16g", 0.1437, 0.0805, 0.4557], ["Se", "8f", 0, 0.215, 0.3174], ["Se", "16g", 0.2234, 0.1586, 0.5728], ["I", "8f", 0, 0.0337, 0.8132]], "relaxed_in": "r²SCAN+rVV10", "starting_structure": "a calculated one from the Materials Project"}, "ground_state": {"method": "r²SCAN+rVV10", "program": "dft", "energy_above_hull_meV_per_atom": 29, "magnetic_order": "none"}, "notes_on_the_results": {"notes": ["Every transition is moved up by 0.69 eV, which makes the least direct gap 1.83 eV, as in HSE06. That is also its band gap.", "The transition across r²SCAN+rVV10's least direct gap, at Γ, is weak: its Kane energy 2|p|²/m is 0.04 eV, as a mean over polarisations (0.13 along a, 0.00 along b and 0.00 along c). The first transition at that point whose mean Kane energy is 1 eV or more lies 1.68 eV higher.", "Direct absorption that is under 1 per μm, but can still matter in a thick piece, begins at the least direct gap of 1.83 eV.", "The polarisations' onsets lie close together: their spread, from where one reaches 1 per μm to where all do, is 0.06 eV.", "Up to 9 eV, the mean ε₂, smoothed by 0.1 eV, has peaks of 9.3 at 4.7 eV and 8.1 at 7.4 eV.", "Light of 589 nm lies above the direct gap, so the index there is the real part of a complex one, which we haven't tested and which can change fast with the wavelength. The mean index rises by 0.1503 from 656 to 486 nm, for an Abbe number of 13.1, which doesn't count, since the crystal absorbs at or near those wavelengths.", "Sunlight (AM1.5G) offers 18.8 mA/cm² above the band gap of 1.83 eV, of which a film 500 nm thick on a mirror, with no reflection at its front, absorbs 11.5. With only the radiative loss of a perfect absorber with that gap, a film's efficiency would be 16.2%.", "Spin–orbit coupling, which is left out, narrows the least direct gap by 0.06 eV, and may move the onsets by as much."]}, "run_times": {"this_property": ["HSE06 single point with band energies (36 atoms, 6 k-points, bands at 4 k-points): 34 s on 32 vCPUs (AMD EPYC).", "r²SCAN+rVV10 single point with independent-particle optics (36 atoms, 24 k-points, 12-point k-mesh for the optics, 375 bands, k·p interpolation between the k-points): 79 s on 16 vCPUs (AMD EPYC).", "r²SCAN+rVV10 single point with independent-particle optics (36 atoms, 24 k-points, 1 k-point for the optics, 54 empty bands): 57 s on 16 vCPUs (AMD EPYC).", "Together these used 54 vCPU-minutes."]}}